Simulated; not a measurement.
{"formula": "Hf3Zr3CuSb2", "space_group": "P-62m", "property": "orbital make-up of the electronic states", "method": {"name": "r²SCAN, with Löwdin's projections of the states", "program": "our DFT code", "known_error": "In our tests on 61 crystals, our DFT code and VASP agreed within 0.05 eV on a centre and 1 point on a share nine times in ten, but another choice of orbitals often changes a share by 10 to 60% of itself, and typically moves a centre by 0.1 eV, or by 0.3 for an early metal's d and 0.7 for a metal's p."}, "notes": ["Our DFT code projects the states on free atoms' orbitals, made orthogonal by Löwdin's method, and our own script averages over energy, so counts and shares are approximate.", "A shell's centre is the mean energy of the middle 80% of its filled states, over all its element's atoms, and its marks are the means around their 10% and 90% points. Its count includes its share of the bonds, so a formally empty shell has one too.", "Energies are from the Fermi level, and states are counted down to −12 eV, or −17 for Hf 5d, Zr 4d, Sb 5s and Sb 5p. A shell may have gaps between its marks, so its centre is a mean and needn't be a level. Weight in a distant band can pull a mark far out, and the centre too.", "Densities of states are of both spins, and are converged to about 5%, except beside narrow peaks and in dips. Those at the Fermi level are averaged over about 0.1 eV, so beside a steep edge they take in its tail.", "The rest of the states lies in shells that aren't named, such as most elements' outer s, or in no orbital, as between the atoms. Most metals' empty p shells aren't projected on, so their neighbours' counts and shares take in part of that weight.", "These states are calculated without spin–orbit coupling, which would split Hf 5d and Sb 5p."], "structure": {"cell": {"a": 7.658, "c": 3.752}, "sites": [["Hf", "3f", 0.2391, 0, 0], ["Zr", "3g", 0.5974, 0, 0.5], ["Cu", "1b", 0, 0, 0.5], ["Sb", "2c", "1/3", "2/3", 0]], "relaxed_in": "r²SCAN", "starting_structure": "a calculated one from the Open Quantum Materials Database"}, "values": {"filled_shells": {"Hf 5d": {"electrons_per_atom": 3.1, "centre_eV": -1.71, "lower_mark_eV": -4.5, "upper_mark_eV": -0.3}, "Zr 4d": {"electrons_per_atom": 3.2, "centre_eV": -1.68, "lower_mark_eV": -5.0, "upper_mark_eV": -0.3}, "Cu 3d": {"electrons_per_atom": 9.5, "centre_eV": -3.85, "lower_mark_eV": -4.3, "upper_mark_eV": -3.3}, "Sb 5s": {"electrons_per_atom": 1.4, "centre_eV": -10.31, "lower_mark_eV": -11.0, "upper_mark_eV": -8.0}, "Sb 5p": {"electrons_per_atom": 3.6, "centre_eV": -3.67, "lower_mark_eV": -5.2, "upper_mark_eV": -1.6}}, "states_at_the_fermi_level_per_eV_per_atom": 0.63, "mean_states_per_eV_per_atom_in_ranges_from_the_fermi_level": {"−1.5 to 0 eV": 0.99, "−0.3 to 0 eV": 0.74, "0 to 0.3 eV": 0.55, "0 to 1.5 eV": 0.64}, "shares_at_the_fermi_level_percent": {"Hf 5d": 45, "Zr 4d": 43, "Cu 3d": 3, "Sb 5p": 2, "the rest": 7}, "states_at_the_fermi_level_per_eV_per_atom_of_its_element": {"Hf 5d": 0.84, "Zr 4d": 0.81, "Cu 3d": 0.2, "Sb 5s": 0.007, "Sb 5p": 0.058}}, "ground_state": {"method": "r²SCAN", "program": "our DFT code", "energy_above_hull_meV_per_atom": 0, "magnetic_order": "none"}, "notes_on_the_results": {"notes": ["Within 1.5 eV of the Fermi level the density of states, per eV and atom and averaged over about 0.1 eV, is highest (1.58) at −0.60 eV. It stays above half of that from −1.08 to −0.33 eV. Within 1.5 eV of the Fermi level it is lowest (0.29) at +0.60 eV."]}, "run_times": {"this_property": ["Our DFT code, r²SCAN single point with density of states (9 atoms, 360 k-points, 1,800-point k-mesh for the density of states): 35 s on 16 vCPUs (AMD EPYC)."]}}